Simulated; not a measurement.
{"material": "amorphous Hf₆₄Al₃₆ oxynitride with 47% N", "nominal_atomic_percent": {"Al": 14.55, "Hf": 25.87, "N": 28.0, "O": 31.57}, "how_its_cells_were_made": "The learned potential PET-MAD-S 1.6 cooled 6 melts of about 101 atoms (starting temperature 4200 to 4500 K) at 93 to 99 K/ps, with its pressure corrected to DFT's, to 45% of their starting temperature, and then to 300 K in a few ps. VASP, in r²SCAN+rVV10 without spin, then relaxed each glass's atoms and volume at 0 K. Springs kept the hot anions from pairing. So fast a quench leaves more disorder than a real glass has, and the composition may really crystallise or unmix.", "cells": 6, "density": {"method": "The volume that VASP's r²SCAN+rVV10 gave after the learned potential's quench.", "known_error": "It was 4% from the measured density (root mean square) in 45 oxide glasses and dense films.", "g_per_cm3": 8.07}, "thermal_conductivity": {"method": "Calculated by the harmonic theory of Allen and Feldman, in r²SCAN+rVV10 without spin, by our plane-wave PAW DFT code. That relaxed each cell's atoms again at its volume, to 0.003 eV/Å, and found its force constants by perturbation theory, at 500 eV and Γ. They were interpolated to 4×4×4 wavevectors, with the long-ranged forces of the Born charges. A mode's diffusivity sums its couplings to the others by the heat flux, and we gave that sum's delta function a Gaussian's standard deviation of 1.2 to 1.4 meV, which is four spacings of the lower half of the modes. The modes have Bose–Einstein statistics, and the structure is frozen at every temperature. Anharmonicity, the long free paths of sound waves, any electrons' heat and a film's interfaces are left out.", "known_error": "It usually reads low, and it failed its check on films. For about 55 bulk oxide glasses at room temperature, it gave a median 0.8 of the measured value, and 0.65 to 1.1 for eight in ten. About a quarter of those were measured as diffusivities, which we multiplied by our own heat capacities. For 19 oxide and nitride films the median was 0.8 too, but that range was 0.5 to 1.6, and it predicted the changes between one laboratory's films no better than assuming none. In–Zn and In–Ga–Zn oxides read 0.45 to 0.75, and no oxide of Hf or Zr could be checked. Other temperatures are nearly unchecked, and the cold values can be much lower still, as Si₃N₄'s was at 100 K.", "numerical_tests": "In tests on three to fourteen oxide cells each, other k-points, a higher cutoff or HSE06 moved the value at 300 K by under 2%. Twice the atoms moved Al₂O₃'s by 2%, and SiO₂'s by −1 ± 8%. VASP's force constants, with our own sum, agreed within 3% in two cells.", "cautions": ["Some of these results are doubtful; see the notes after them."], "at_300_k_w_per_m_k": 0.772, "its_standard_error_over_the_cells": 0.01, "by_cell_at_300_k_w_per_m_k": {"1": 0.78, "2": 0.784, "3": 0.725, "4": 0.774, "5": 0.814, "6": 0.753}, "thermal_diffusivity_at_300_k_mm2_per_s": 0.316, "by_temperature_w_per_m_k": {"100 K": 0.352, "150 K": 0.493, "200 K": 0.611, "250 K": 0.703, "300 K": 0.772, "400 K": 0.862, "500 K": 0.914, "600 K": 0.945}, "notes_on_the_results": {"cautions": ["In cell 1, some interpolated modes away from Γ are imaginary, and are left out."]}}, "minimum_thermal_conductivity": {"method": "Cahill and Pohl's formula, for comparison, with the speeds of sound from Voigt's averages of VASP's r²SCAN+rVV10 elastic constants. For those a learned potential proposed how the ions follow a strain.", "known_error": "For about 75 oxides and nitrides, the value at 300 K was a median 1.0 times the measured one, and 0.7 to 1.6 for eight in ten. Such cells' Young's moduli average about a fifth under the measured ones, so the speeds are probably a tenth low.", "longitudinal_and_transverse_speeds_km_per_s": [5.19, 2.73], "at_300_k_w_per_m_k": 0.99, "at_high_temperature_w_per_m_k": 1.1}, "thermodynamics": {"method": "Our harmonic sums over the same r²SCAN+rVV10 modes of our DFT code, at constant volume.", "known_error": "They weren't checked against measurements. They leave out anharmonicity, expansion, the glass transition and the configurational entropy.", "heat_capacity_j_per_g_k": {"100 K": 0.119, "150 K": 0.18, "200 K": 0.231, "250 K": 0.272, "300 K": 0.303, "400 K": 0.344, "500 K": 0.368, "600 K": 0.382}, "vibrational_entropy_at_300_k_j_per_k_and_mole_of_atoms": 18.3, "zero_point_energy_mev_per_atom": 75.3}, "vibrations": {"method": "Our sums over the same harmonic r²SCAN+rVV10 modes and Allen–Feldman diffusivities of our DFT code, with the cells pooled. A participation ratio is 1 where all atoms share a mode's energy equally.", "known_error": "They weren't checked against measurements. In four cells of various glasses, VASP's wavenumbers agreed within about 5 cm⁻¹ (root mean square). So small a cell describes the lowest band poorly, and overstates a localised mode's participation ratio.", "columns": ["per cent of the modes", "their mean diffusivity in mm²/s", "per cent of the conductivity at 300 K", "their mean participation ratio at Γ", "per cent of the infrared intensity at Γ, by the Born charges of every cell"], "by_wavenumber_per_cm": {"0 to 100": [8.6, 0.548, 20.7, 0.19, 0.8], "100 to 200": [17.2, 0.311, 22.7, 0.23, 3.3], "200 to 300": [12.5, 0.248, 12.1, 0.32, 11.8], "300 to 400": [12.6, 0.281, 12.4, 0.35, 15.7], "400 to 500": [13.8, 0.301, 12.7, 0.33, 22.4], "500 to 600": [11.7, 0.289, 8.7, 0.31, 20.9], "600 to 700": [9.8, 0.286, 5.9, 0.28, 13.4], "700 to 800": [8.3, 0.265, 3.7, 0.23, 7.0], "800 to 900": [4.6, 0.187, 1.2, 0.12, 3.6], "900 to 1000": [0.7, 0.068, 0.1, 0.03, 1.0], "1000 to 1100": [0.1, 0.05, 0.0, 0.01, 0.2]}}, "dielectric_response": {"method": "Perturbation theory in r²SCAN+rVV10 by our DFT code, on a shifted 2×2×2 mesh, with the ions' part from the harmonic modes at Γ. One soft mode can dominate that part in a cell, so these are medians over every cell.", "known_error": "These weren't themselves checked against measurements. In 356 oxide cells both constants were a median 2% above those of a method in VASP, whose static constant erred by about 25% against measured oxides. That one was 1.6 to 1.8 times too high for five of nine films with much La or Zr, and only 0.4 to 0.6 of the four highest measured constants, those of Nb₂O₅, SrTa₂O₆, LaLuO₃ and a bismuth borate.", "electronic_dielectric_constant": 5.17, "static_dielectric_constant": 20.6, "mean_born_charges_e": {"Al": 2.92, "Hf": 4.7, "N": -3.05, "O": -2.5}}, "run_times": ["r²SCAN+rVV10 relaxation, perturbation theory with a field and Allen–Feldman sums in our DFT code, 6 runs (96 to 104 atoms): 640 to 790 s each on 16 vCPUs (AMD EPYC)."]}